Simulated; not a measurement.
{"material": "P-6m2 WC(10-10) on P4/mmm MnAl(101)", "family": "joints between two conductors", "design": {"substrate": "MnAl", "film": "WC", "fit": 1}, "method": "One abrupt interface between two stoichiometric slabs in vacuum, at 0 K, with the film strained to the substrate. Indices are on the axes of each space group's standard setting. Each crystal was relaxed beforehand in r²SCAN+rVV10 in VASP. The learned potential PET-MAD ranked its faces and endings, and with D3 chose the arrangement, and but for magnetic metals and some other magnets set the film's thinning and inner displacements and each slab's far face, which DFT holds as they are. r²SCAN+rVV10 in our DFT code (PAW, 480 eV, dipole correction) relaxed up to 6 Å on each side of the interface, and the same atoms of each slab alone, for up to three pairs of endings. The values are those of the pair with the highest work of separation less the cost of its two cuts, which is the potential's less what the bare slabs gain in DFT.", "check_against_measurements": {"summary": "The works were compared with published values for 30 pairs. The 6 pairs of solid elements, whose values rest on estimated surface energies, were 0.27 J/m² off (root mean square), but the 24 of a metal on a carbide, nitride or boride, mostly measured as liquid drops and then raised by 28% (the median by which the solid metals' calculated surface energies exceed their liquids' measured surface tensions), were 1.3 J/m² too high on average, and their differences hardly beat predicting none (1.15 against 1.26 J/m²). The work functions of 41 faces, nearly all of elements, were 0.31 eV off, and 0.11 eV too low on average. Works between other compounds, and the distance, are unchecked. About a fifth of the library was added after this comparison: most of its magnets, ordered alloys and semimetals, every crystal of over 24 atoms, and those with Pr, Nd or a noble gas.", "properties": {"work of separation": {"bar": "missed, with an error in a change of 1.18 J/m², against a bar of 0.45 and 1.44 for predicting no change", "least_change_taken_as_resolved": "1.45 J/m²"}, "contact potential": {"bar": "missed, with an error in a change of 0.41 eV, against a bar of 0.30 and 0.82 for predicting no change", "least_change_taken_as_resolved": "0.45 eV"}}}, "warnings": ["r²SCAN often makes a magnetic metal's moments too large, as it may MnAl's.", "Nothing tests how far the two crystals would react in time, or whether this interface could be grown. Other faces, endings or oxygen contents can give very different values."], "substrate": {"formula": "MnAl", "space_group": "P4/mmm", "lattice_lengths_A": [2.79, 2.79, 3.52], "face": "(101)", "cells_in_the_ending": 1, "outer_planes_before_relaxing": "Mn₂Al₂, Mn₂Al₂ at 2.2 Å", "on_the_relaxed_bare_face": "each element's outermost atom lies at a depth of 0.0 Å for Al and 0.1 Å for Mn", "bare_work_function_eV": 4.73}, "film": {"formula": "WC", "space_group": "P-6m2", "lattice_lengths_A": [2.905, 2.905, 2.833], "face": "(10-10)", "cells_in_the_ending": 1, "outer_planes_before_relaxing": "C, W at 0.8 Å, C at 2.5 Å", "on_the_relaxed_bare_face": "each element's outermost atom lies at a depth of 0.0 Å for C and 0.6 Å for W", "note": "The lattice lengths are the unstrained crystal's, and the bare levels the strained film's.", "bare_work_function_eV": 5.44}, "fit": "3 cells of WC(10-10) on 1 of MnAl(101), with [0001] along [010], in 25.1 Å² and 54 atoms; the film is strained by +3.1% and −1.5% in the plane and −0.4% along its normal", "values": {"work_of_separation_J_per_m2": 4.36, "shortest_distance_across_A": 1.89, "contact_potential_eV": 0.71}, "standard_errors": {}, "definitions": {"work_of_separation_J_per_m2": "The energy to part the interface into two relaxed slabs, with the film still strained.", "shortest_distance_across_A": "The shortest distance between an atom of the substrate and one of the film.", "contact_potential_eV": "The film's work function less the substrate's, on the bare faces that join."}, "search": ["the learned potential PET-MAD, with D3's dispersion, relaxed 32 placings, and has a work of separation of 5.00 J/m² for this one", "MnAl ends, before relaxing and in one cell of its face, in Mn₂Al₂, Mn₂Al₂ at 2.2 Å", "WC ends, before relaxing and in one cell of its face, in C, W at 0.8 Å, C at 2.5 Å", "MnAl's (101) is (111) on the fcc-like axes that are often used for it", "the potential has no spin, and was given Cr in place of Mn", "in the search, magnetic MnAl kept its bulk's structure throughout"], "other_endings": [], "bonding": "shortest distance across 1.89 Å (C–Mn, the film's atom first); contacts within 1.17 times their covalent radii and 0.7 Å of both atoms' shortest: C–Mn 12.0 per nm² at 1.89–2.17 Å, C–Al 16.0 per nm² at 2.20–2.23 Å, W–Al 8.0 per nm² at 2.65–2.67 Å, W–Mn 8.0 per nm² at 2.80 Å", "magnetism": ["bulk MnAl is antiferromagnetic, with 3.1 µB on Mn, which came lowest from 6 collinear starts in VASP's r²SCAN before it was relaxed, by 30 meV for each magnetic atom; longer and non-collinear orders weren't tried, and the real crystal's may differ", "in our DFT code's spheres, which differ from VASP's, its magnetic atoms nearest the interface have 2.2 to 2.5 µB on Mn, against 3.7 µB on Mn at the bare face; inside the slab they have 3.2 µB on Mn", "MnAl's cells are counted as magnetic ones, and its slab's moments needn't cancel", "with spins started as in the bulk, the joined cell has 0.3 µB, and its parts 0.0"], "moments_of_the_structures_atoms_bohr_magnetons": [3.64, 0.02, -3.65, -0.03, 3.14, -0.01, -3.15, 0.01, 3.15, 0.0, -3.15, -0.0, 3.1, -0.0, -3.15, 0.0, 3.06, -0.02, -2.94, 0.01, 2.5, -0.03, -2.24, 0.01, -0.0, -0.0, -0.0, -0.0, 0.0, -0.0, -0.01, -0.0, -0.01, -0.07, 0.0, -0.0, -0.0, -0.0, 0.0, -0.0, -0.0, -0.01, -0.01, 0.01, 0.0, -0.0, -0.0, -0.0, 0.0, -0.0, -0.0, -0.01, 0.04, 0.01], "structure": {"cell_A": [[2.79, 0.0, 0.0], [0.0, 8.984, 0.0], [0.0, 0.0, 38.4]], "symbols": "Mn Al Mn Al Mn Al Mn Al Mn Al Mn Al Mn Al Mn Al Mn Al Mn Al Mn Al Mn Al W C W C W C W C W C W C W C W C W C W C W C W C W C W C W C", "substrate_atoms": 24, "positions_from_the_learned_potential_A": [[0.0, 0.32, 7.53], [1.4, 7.06, 7.53], [0.0, 4.81, 7.53], [1.4, 2.56, 7.53], [0.0, 2.05, 9.71], [1.4, 8.79, 9.71], [0.0, 6.54, 9.71], [1.4, 4.3, 9.71], [0.0, 3.78, 11.9], [1.4, 1.54, 11.9], [0.0, 8.28, 11.9], [1.4, 6.03, 11.9], [0.0, 5.52, 14.09], [1.4, 3.27, 14.09], [0.0, 1.03, 14.09], [1.4, 7.76, 14.09], [0.0, 7.25, 16.27], [1.4, 5.0, 16.27], [0.0, 2.76, 16.27], [1.4, 0.51, 16.27], [0.0, 0.0, 18.46], [1.4, 6.74, 18.46], [0.0, 4.49, 18.46], [1.4, 2.25, 18.46], [1.39, 1.48, 30.87], [2.79, 8.97, 30.17], [1.39, 8.97, 28.46], [2.79, 1.49, 27.62], [1.4, 1.49, 25.94], [0.0, 8.97, 25.11], [1.4, 8.97, 23.44], [0.0, 1.49, 22.62], [1.4, 1.46, 20.92], [0.0, 8.95, 20.35], [1.39, 7.47, 30.87], [2.79, 5.98, 30.17], [1.39, 5.98, 28.46], [2.79, 7.48, 27.62], [1.4, 7.48, 25.94], [0.0, 5.98, 25.11], [1.4, 5.96, 23.42], [0.0, 7.46, 22.63], [1.4, 7.48, 20.93], [0.0, 5.96, 20.01], [1.39, 4.48, 30.87], [2.79, 2.98, 30.17], [1.39, 2.98, 28.46], [2.79, 4.48, 27.62], [1.4, 4.48, 25.94], [0.0, 2.98, 25.11], [1.4, 2.99, 23.42], [0.0, 4.48, 22.59], [1.4, 4.47, 20.88], [0.0, 3.01, 20.02]], "relaxed_positions_A": [[0.0, 0.32, 7.53], [1.4, 7.06, 7.53], [0.0, 4.81, 7.53], [1.4, 2.56, 7.53], [0.0, 2.05, 9.71], [1.4, 8.79, 9.71], [0.0, 6.54, 9.71], [1.4, 4.3, 9.71], [0.0, 3.78, 11.9], [1.4, 1.54, 11.9], [0.0, 8.28, 11.9], [1.4, 6.03, 11.9], [0.0, 5.49, 14.1], [1.4, 3.25, 14.08], [0.0, 1.0, 14.09], [1.4, 7.74, 14.09], [0.0, 7.16, 16.28], [1.4, 4.92, 16.28], [0.0, 2.7, 16.27], [1.4, 0.46, 16.28], [0.0, -0.14, 18.47], [1.4, 6.55, 18.42], [0.0, 4.41, 18.45], [1.4, 2.32, 18.43], [1.39, 1.4, 30.85], [2.79, 8.89, 30.14], [1.39, 8.89, 28.44], [2.79, 1.4, 27.59], [1.4, 1.4, 25.91], [0.0, 8.89, 25.09], [1.4, 8.89, 23.42], [0.0, 1.42, 22.6], [1.4, 1.39, 20.93], [0.0, 8.89, 20.36], [1.39, 7.39, 30.85], [2.79, 5.89, 30.14], [1.39, 5.9, 28.44], [2.79, 7.39, 27.59], [1.4, 7.39, 25.91], [0.0, 5.9, 25.09], [1.4, 5.88, 23.4], [0.0, 7.37, 22.6], [1.4, 7.41, 20.93], [0.0, 5.87, 20.01], [1.39, 4.4, 30.85], [2.79, 2.9, 30.14], [1.39, 2.9, 28.44], [2.79, 4.4, 27.59], [1.4, 4.4, 25.91], [0.0, 2.9, 25.09], [1.4, 2.91, 23.4], [0.0, 4.4, 22.58], [1.4, 4.4, 20.88], [0.0, 2.91, 20.02]], "largest_force_eV_per_A": 0.05}, "notes_on_the_results": {"warnings": ["The MnAl that is made as a ferromagnet has extra Mn (Fang et al., Sci. Rep. 8, 2525), which this crystal lacks."]}, "run_times": ["structure search with the learned potential PET-MAD and D3 (54 atoms): 92 s on 16 vCPUs (AMD EPYC).", "r²SCAN+rVV10 relaxation of a slab in our DFT code, 3 runs (24 to 54 atoms): 29 to 767 s each on 16 vCPUs (AMD EPYC).", "r²SCAN+rVV10 single point of a slab in our DFT code (54 atoms): 1,268 s on 16 vCPUs (AMD EPYC).", "r²SCAN+rVV10 single point of a slab in our DFT code, 2 runs (24 to 30 atoms): 21 to 26 s each on 16 vCPUs (AMD EPYC)."]}